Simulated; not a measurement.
{"formula": "In6S7", "space_group": "P2_1/m", "property": "relaxed structure and ground state", "method": {"name": "PBEsol", "program": "dft", "in_general": "The crystal is relaxed with density functional theory in a plane-wave PAW code, using PBEsol, a GGA functional, with spin. DFT starts from a learned potential's guess (PET-MAD or PET-OMat) where that lies near the starting structure, and from the starting structure too where the guess goes far. A few collinear magnetic orders are tried wherever a moment survives, and the relaxation keeps the starting symmetry unless such an order lowers it. All this is at 0 K, for perfectly ordered crystals, without zero-point energy, spin–orbit coupling, a Hubbard U or long-range dispersion forces."}, "structure": {"cell": {"a": 9.054, "b": 3.875, "c": 17.086, "beta": 101.76}, "sites": [["In", "2e", 0.0239, 0.25, 0.1051], ["In", "2e", 0.0586, 0.25, 0.619], ["In", "2e", 0.3261, 0.25, 0.9679], ["In", "2e", 0.4575, 0.25, 0.7725], ["In", "2e", 0.6465, 0.25, 0.4542], ["In", "2e", 0.8131, 0.25, 0.6919], ["S", "2e", 0.115, 0.25, 0.8432], ["S", "2e", 0.1618, 0.25, 0.4915], ["S", "2e", 0.2516, 0.25, 0.2246], ["S", "2e", 0.5364, 0.25, 0.0916], ["S", "2e", 0.5535, 0.25, 0.5911], ["S", "2e", 0.7604, 0.25, 0.3258], ["S", "2e", 0.8316, 0.25, 0.9691]], "relaxed_in": "PBEsol", "starting_structure": "a measured one from the Crystallography Open Database", "before_relaxation": {"space_group": "P2_1/m", "cell": {"a": 9.09, "b": 3.887, "c": 17.192, "beta": 101.95}, "sites": [["In", "2e", 0.0213, 0.25, 0.1044], ["In", "2e", 0.0662, 0.25, 0.6214], ["In", "2e", 0.3281, 0.25, 0.9682], ["In", "2e", 0.4704, 0.25, 0.7747], ["In", "2e", 0.6447, 0.25, 0.4535], ["In", "2e", 0.8181, 0.25, 0.6889], ["S", "2e", 0.1174, 0.25, 0.8461], ["S", "2e", 0.1654, 0.25, 0.4947], ["S", "2e", 0.2403, 0.25, 0.2283], ["S", "2e", 0.5359, 0.25, 0.0895], ["S", "2e", 0.5562, 0.25, 0.5906], ["S", "2e", 0.7563, 0.25, 0.3257], ["S", "2e", 0.8311, 0.25, 0.9675]]}}, "values": {"volume_Å3_per_atom": 22.57, "density_g_per_cm3": 5.17, "formation_energy_eV_per_atom": -0.55, "band_gap_eV": 0.07, "least_direct_gap_eV": 0.07, "magnetic_order": "none"}, "measured": ["Measured at an unlisted temperature: a = 9.090 Å, b = 3.887 Å, c = 17.192 Å and β = 101.95° (Hogg and Duffin, Acta Crystallographica 23, 111, 1967; COD 2310405). The relaxed volume is 1.2% smaller. In the measured cell, the relaxed fractional coordinates put every atom within 0.14 Å of its measured place."], "notes_on_the_results": {"notes": ["Relaxed In₆S₇: space group P2_1/m, 26 atoms in the primitive cell, 22.57 Å³ per atom, 5.17 g/cm³", "Neighbours: In1, In3 and In5 have 6 S at 2.54 to 2.78 Å [InS₆ octahedron, angles 83 to 98°]. In2 has 5 S (1 at 2.54, 2 at 2.59 and 2 at 3.12 Å) and 1 In at 2.76 Å. In4 has 8 S at 3.01 to 3.55 Å [1 more S at 4.26 Å]. In6 has 4 S (2 at 2.54, 1 at 2.62 and 1 at 3.36 Å) and 1 In at 2.76 Å [InS₄, all to one side, with angles of 79, 95, 99 and 171°; 2 more S at 3.73 Å]. S1 has 5 In (3 at 2.56, 1 at 3.36 and 1 at 3.55 Å). S2 has 5 In (1 at 2.54, 2 at 2.64 and 2 at 3.12 Å). S3 has 5 In (2 at 2.54, 1 at 2.59 and 2 at 3.26 Å). S4 and S6 have 5 In (3 at 2.54 to 2.62 and 2 at 3.01 to 3.02 Å). S5 has 5 In (4 at 2.62 to 2.66 and 1 at 3.39 Å). S7 has 5 In (1 at 2.60, 2 at 2.75 and 2 at 2.78 Å).", "Formation energy: −0.550 eV per atom, from tetragonal In (space group I4/mmm) and orthorhombic S₈ (space group Fddd).", "Magnetism: no moments survive from a start with parallel spins.", "Band gap (PBEsol): 0.07 eV, direct, at the zone-boundary point k = (0, 0, 0.5). Here k is in the reciprocal axes of the conventional cell."]}, "run_times": {"this_calculation": ["The learned potential PET-MAD, first guess at the structure, which DFT may not use (26 atoms): 12 s on 4 vCPUs (Intel Xeon).", "PBEsol single point, 3 runs (26 atoms): from 9 s (24 k-points, light settings) to 33 s (16 k-points, spin-polarised) on 4 vCPUs (AMD EPYC), summing to 56 s.", "PBEsol relaxation, 2 runs (26 atoms): 15 s (36 k-points, 10 steps) and 21 s (80 k-points, 2 steps) on 16 vCPUs.", "PBEsol single point with band energies, 2 runs (26 atoms, 48 k-points): 15 s (bands at 17 k-points) and 37 s (bands at 82 k-points) on 16 vCPUs (Intel Xeon).", "Together these used 28 vCPU-minutes."]}}